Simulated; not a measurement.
{"formula": "Sr2PtTeO6", "space_group": "C2/m", "property": "Seebeck coefficient against doping and temperature", "of": {"carriers": "electrons"}, "method": {"name": "Boltzmann equation at a constant relaxation time, on HSE06's bands with spin–orbit coupling, as our own script fitted them to its levels and r²SCAN's", "program": "The DFT code and BoltzTraP2 26.3.1", "known_error": "In our only tests with gaps over 1 eV in r²SCAN, on three oxides and TiCoSb, whose gaps reach 2.2 eV, it fell short of all 14 measured coefficients, typically by a third."}, "notes": ["BoltzTraP2 interpolated the bands from 337 k-points that symmetry leaves distinct, and misses further points near the edges by about 1 meV.", "Each mass is that of one parabolic band with as many electrons and the same conductivity or Seebeck coefficient.", "The values without an axis are for grains of all orientations side by side. In so low a symmetry the axes are the conductivity's principal ones, which are found anew at each doping and temperature.", "While one sign of carrier conducts, the coefficient depends on how the relaxation time changes with energy, and not on its length. The second set of values has scattering in proportion to the density of states, which in doped crystals missed measurements by more, nearly always falling short, and sometimes had the wrong sign.", "Doping only moves the Fermi level in the static crystal's bands, which is crude at 10²¹ per cm³. Phonon drag and polarons are left out, and whether the crystal can be so doped or so heated isn't calculated.", "The remaining notes are on the crystal's structure and ground state.", "In our tests on compounds of Rh, Ir, Pd, Pt or Au with oxygen or a halogen, the gap in r²SCAN was typically 30 to 50% narrower than HSE06's, which may itself be too wide."], "caution": "Some of these results are doubtful; see the notes after them.", "values": {"net_doping_per_cm3": [1e+18, 1e+19, 1e+20, 1e+21], "seebeck_coefficient_microvolt_per_K": {"300 K": [-491, -300, -160, -98], "600 K": [-677, -480, -297, -151], "900 K": [-756, -558, -363, -184]}, "seebeck_coefficient_with_scattering_by_density_of_states_microvolt_per_K": {"300 K": [-410, -217, -48, -4], "600 K": [-536, -339, -153, -52], "900 K": [-628, -430, -240, -108]}, "seebeck_coefficient_by_axis_microvolt_per_K": {"best conducting": {"300 K": [-483, -291, -146, -105], "600 K": [-694, -498, -312, -156], "900 K": [-765, -567, -371, -187]}, "second": {"300 K": [-505, -314, -176, -87], "600 K": [-657, -461, -278, -138], "900 K": [-739, -541, -347, -172]}, "third": {"300 K": [-485, -293, -157, -104], "600 K": [-681, -484, -303, -160], "900 K": [-766, -568, -374, -196]}}, "conductivity_over_relaxation_time_1e18_per_ohm_m_s": {"300 K": [0.034, 0.33, 2.9, 18], "600 K": [0.022, 0.22, 2.1, 17], "900 K": [0.018, 0.18, 1.7, 15]}, "conductivity_over_relaxation_time_by_axis_1e18_per_ohm_m_s": {"best conducting": {"300 K": [0.046, 0.45, 3.8, 24], "600 K": [0.028, 0.27, 2.7, 23], "900 K": [0.023, 0.23, 2.3, 21]}, "second": {"300 K": [0.036, 0.36, 3.4, 20], "600 K": [0.027, 0.27, 2.5, 17], "900 K": [0.02, 0.2, 1.9, 16]}, "third": {"300 K": [0.019, 0.19, 1.6, 10], "600 K": [0.013, 0.12, 1.2, 9.5], "900 K": [0.01, 0.1, 1.0, 9.3]}}, "fermi_level_above_the_conduction_band_bottom_eV": {"300 K": [-0.08, -0.01, 0.07, 0.17], "600 K": [-0.25, -0.13, 0.0, 0.15], "900 K": [-0.45, -0.27, -0.09, 0.12]}, "conductivity_mass_in_electron_masses": {"300 K": [0.83, 0.84, 0.97, 1.6], "600 K": [1.3, 1.3, 1.3, 1.7], "900 K": [1.6, 1.6, 1.6, 1.8]}, "seebeck_mass_in_electron_masses": {"300 K": [0.98, 1.0, 1.4, 3.5], "600 K": [2.1, 2.1, 2.3, 3.1], "900 K": [2.5, 2.5, 2.6, 2.8]}, "highest_power_factor_over_relaxation_time_1e10_W_per_m_K2_s": {"300 K": 17, "600 K": 38, "900 K": 52}, "doping_at_that_power_factor_per_cm3": {"300 K": 9e+20, "600 K": 1e+21, "900 K": 1e+21}, "seebeck_coefficient_at_that_power_factor_microvolt_per_K": {"300 K": -101, "600 K": -151, "900 K": -184}, "gap_of_these_bands_eV": 3.15}, "structure": {"cell": {"a": 10.858, "b": 5.39, "c": 5.002, "beta": 108.31}, "sites": [["Sr", "4i", 0.2299, 0, 0.7189], ["Pt", "2a", 0, 0, 0], ["Te", "2d", 0, 0.5, 0.5], ["O", "4i", 0.3308, 0, 0.2327], ["O", "8j", 0.0743, 0.2481, 0.3112]], "relaxed_in": "r²SCAN", "starting_structure": "a calculated one from the Alexandria database"}, "ground_state": {"method": "r²SCAN", "program": "dft", "energy_above_hull_meV_per_atom": 21, "magnetic_order": "none"}, "notes_on_the_results": {"notes": ["The bands are r²SCAN's, corrected by a fit to HSE06's own levels at 53 k-points. Near the edges the fit misses a point that is left out of it by about 3 meV, on average.", "The bands have a gap of 3.15 eV, against a gap of 2.00 eV in r²SCAN with spin–orbit coupling.", "Within 0.3 eV of their bottom, the conduction bands have minima at Γ (one valley), at the zone-boundary point k = (0, 0, 0.5) (one valley, 0.11 eV higher) and at a point near k = (0, 0.45, 0.5) (2 valleys, 0.13 eV higher). Here k is in the reciprocal axes of the conventional cell. Valleys with a barrier of under 15 meV between them count as one.", "The highest power factor is sought among the dopings of 10¹⁷ to 10²¹ per cm³ that give the coefficient the carriers' own sign, and leave the Fermi level within 0.5 eV of the gap. At 600 and 900 K it is still rising at one of those limits."]}, "run_times": {"this_property": ["r²SCAN+SOC single point with band energies, 6 runs (10 atoms, 72 k-points): from 7 s (bands at 12 k-points) to 23 s (bands at 118 k-points) on 16 vCPUs (AMD EPYC), summing to 82 s.", "Gaussian-process model of a hybrid's correction to the bands, 3 runs: 1 to 2 s each on 4 vCPUs (AMD EPYC), summing to 4 s.", "HSE06+SOC single point with band energies, 2 runs (10 atoms, 30 k-points, light settings): 57 s (bands at 23 k-points) and 57 s (bands at 18 k-points) on 16 vCPUs (AMD EPYC).", "BoltzTraP2, band interpolation and Boltzmann transport (10 atoms, 4 bands, 337 irreducible k-points): 8 s on 4 vCPUs (AMD EPYC).", "BoltzTraP2, band interpolation and search for valleys (10 atoms, 4 bands, 337 irreducible k-points): 6 s on 4 vCPUs (AMD EPYC).", "Together these used 53 vCPU-minutes."]}}